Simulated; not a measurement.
{"step": "Al(CH3)2Cl* → Al(CH3)Cl* + CH3*", "covered_by": "N(CH3)2*, 5 in the cell, or 4.3 a nm²", "face": "Al₃Sc(111)", "about": "Part of a network of reactions for the thermal atomic layer deposition of Al3Sc on itself. The slab was cut from the crystal at rev-vdW-DF2's lattice (a = 4.094 Å), and is 7.3 Å thick, with its lowest 50% of atoms held and Al and Sc outermost. In rev-vdW-DF2 it had the lowest surface energy of 9 endings of 5 low-index faces that aren't polar, each in its smallest cell, at chemical potentials midway between those of the film's equilibria with its two neighbouring solids. In rev-vdW-DF2's tests of this slab with Cl, CO and an adatom, a finer k-mesh than the energies' moved an energy of adsorption by up to 0.03 eV (2.3%), a wider cell (where the site was the same) by 0.04 eV (2.8%), and more held layers by 0.11 eV (7.6%), where the percentages are of those energies' mean size.", "method": "Plane-wave PAW DFT in our DFT code. rev-vdW-DF2 made the structures and vibrations, from starts that learned potentials proposed, and r²SCAN+rVV10, optB88-vdW and RPBE are single points on those structures. optB88-vdW is close kin to rev-vdW-DF2, so their agreement shows little. RPBE has no dispersion, so it binds large fragments too weakly, to the slab and to each other. A star marks what is adsorbed. Energies are electronic, with no zero-point energy unless they say so. PET-MAD ran with D3 dispersion. The slab is Al48Sc16, with its lowest 32 atoms held, in a cell of 1.16 nm² by 27.5 Å, with a dipole correction. Its k-mesh is 2×2 shifted for structures and 3×3 shifted for energies, which are extrapolated from a Gaussian smearing of 0.2 eV. Each energy had a search for lower electronic states. rev-vdW-DF2's also tested for a magnet, and the other methods have spin only where it found one. In a bond or a structure the slab's atoms are marked (s) and the layer's (l), and z is from the slab's highest atom under the layer alone. Atoms count as bonded within 1.22 times the sum of their covalent radii plus 0.1 Å, and hollows of different stacking aren't told apart. Wavenumbers are with the slab held still, so by the reduced mass the stretch of a bond to one of its atoms is too low, by up to about half where that atom is much the lighter. The layer is held still too, so the stretch of a heavy atom's bond to one of its light atoms can be several times too low. The layer's copies are spectators, and whatever the equation names is added to them. Every structure has that same count, which stay whole on the slab but are arranged anew, and its energy is taken against the layer alone, as its own search arranged it, which needn't be the lowest way. What is added can squeeze the spectators into the rest of a small cell, which can cost more than on a wide face at this coverage. Only a metal atom that is added, bare or in a complex, may bond to spectators, and not if one of its ligands is their like. Any other bond to one counts as another species, and so as another step. Whether such a layer would form, or last at a process's temperature, isn't tested here. Each reactant and product is at its lowest found, in a cell of its own with the whole layer. But Al(CH3)2Cl* was sought by landing the free molecule, so a lower form may lie behind a barrier. A path may pass through such a form, and the values still count from the given one.", "the_layer_alone_in_rev-vdW-DF2": {"copies_by_their_bonds": {"N to 1 Al and 1 Sc": 4, "N to 1 Sc": 1}}, "search": "The learned potential PET-MAD began 18 scans and 40 guesses with the bonds half made, tried tops in 96 further arrangements of the spectators, and refined the lowest. DFT tried 1 of its lowest paths, and a lower one may exist. Moves between sites, of the spectators too, are taken to be faster than the step.", "known_errors": ["Against 15 barriers of small molecules on Ru, Rh, Ir and NiAl, derived from measurements (three are those of functionals that match molecular beams, one of them RPBE), the mean absolute error was 0.41 eV (46% of the mean size) in rev-vdW-DF2, 0.50 (55%) in r²SCAN+rVV10, 0.35 (39%) in optB88-vdW and 0.16 (18%) in RPBE. On average rev-vdW-DF2 put the 7 from the gas 0.56 eV (77%) too low, the 5 splittings on the surface 0.29 eV (31%) too low and the 3 recombinations 0.28 eV (22%) too high. In rev-vdW-DF2, 29 differences between them of over 0.2 eV (0.87 on average) were 58% off, and 86% had the right sign. So rev-vdW-DF2 missed our pass mark (0.2 eV and 25%, with differences under 50% off and 85% right in sign). RPBE met it. Trends between faces are barely tested. No measured case had a halogen, a precursor or a large ligand, or was on Mo or a silicide.", "In all 26 whole reactions that were checked against tabulated enthalpies (of metal halides, carbonyls and RuO₄), all four methods put the way from the gaseous precursor to the film too far uphill, by a mean 1.6 to 1.9 eV a molecule (47% to 57% of the mean size). Their spread doesn't show this error, and how it's shared among the steps is unknown.", "That check is of clean faces. Among spectators only two values were checked, water's binding among O on Ru and CO's barrier to burning among O on Rh (with 0.44 of a layer, against the measured 0.5), and the mean absolute error was 0.18 eV (20% of the mean size) in rev-vdW-DF2, 0.33 (37%) in r²SCAN+rVV10, 0.18 (21%) in optB88-vdW and 0.27 (30%) in RPBE. These are too few for a pass.", "A lower arrangement may exist. A fragment that is no step's reactant has seldom had such a start.", "Of 161 random states and tops on covered faces, a search twice as long from another seed found one lower by over 0.1 eV for 29 (18%), by 1.12 eV at most, and only a higher one for 25. It found one for 1 of the 2 that had none.", "In 14 random cases with no spin in the narrower cells, VASP's r²SCAN+rVV10 gave the saddles' heights over their two ends within 0.008 eV of this program's on average (1.0% of their mean size), and 0.04 eV at worst."], "outcome": "The top is a saddle that was converged on DFT's forces, with a negative curvature along its mode. DFT relaxations from its two sides gave the structures before and after it. Those could stop at 0.05 eV/Å, so either may be a shelf and no true minimum.", "top_above_the_reactants_eV": {"covered": {"rev-vdW-DF2": 2.12, "r²SCAN+rVV10": 2.1, "optB88-vdW": 2.29, "RPBE": 2.86, "range": "0.76 eV, 32% of their mean size (0.19 eV without RPBE)"}, "clean": {"rev-vdW-DF2": 0.44, "r²SCAN+rVV10": 0.39, "optB88-vdW": 0.5, "RPBE": 0.58}}, "top_above_the_free_molecule_eV": {"covered": {"rev-vdW-DF2": 0.87, "r²SCAN+rVV10": 0.7, "optB88-vdW": 0.87, "RPBE": 3.13, "range": "2.43 eV, 175% of their mean size (0.17 eV without RPBE)", "signs": "agree"}, "clean": {"rev-vdW-DF2": -0.99, "r²SCAN+rVV10": -1.11, "optB88-vdW": -0.98, "RPBE": -0.01}}, "rise_of_the_top_from_the_clean_face_eV": {"rev-vdW-DF2": 1.86, "r²SCAN+rVV10": 1.8, "optB88-vdW": 1.86, "RPBE": 3.15, "range": "1.35 eV, 62% of their mean size (0.06 eV without RPBE)", "signs": "agree"}, "rates": {"about": "By transition-state theory, at kT/h over the highest in free energy of the top and the two sides, with no tunnelling, diffusion or count of equivalent paths. Where two fragments meet, a constant is per site, and is to be multiplied by both coverages. The adsorbate's atoms vibrate harmonically on a rigid slab, with imaginary modes and those under 50 cm⁻¹ raised to that, which understates the entropy of what is loosely bound. They leave out the layer's own vibrations and the entropy of its arrangements. The products apart have no energy here, so no rise to them is counted.", "°C": [200, 300, 400], "forward": {"rev-vdW-DF2_zero_point_change_to_the_top_eV": 0.01, "rev-vdW-DF2_prefactor_over_the_top_at_300_°C_per_s": "5.1e+11", "log10_rate_constant_per_s": {"rev-vdW-DF2": [-10.9, -7.0, -4.2], "r²SCAN+rVV10": [-10.7, -6.8, -4.1], "optB88-vdW": [-12.7, -8.5, -5.5], "RPBE": [-18.8, -13.5, -9.7], "range": [8.1, 6.7, 5.6], "range_without_RPBE": [2.0, 1.7, 1.4]}}, "from_the_gas": {"about": "Of an ideal gas that is trapped at every collision, and then either leaves or takes this step, on 15 sites a nm². It assumes a free way to where the path begins, which may be a ready hole in the layer, so the real chance may be orders of magnitude lower.", "collisions_per_site_and_s_at_10_Pa": [8400.0, 7600.0, 7000.0], "log10_chance_per_collision_if_the_way_in_is_free": {"rev-vdW-DF2": [-17.4, -15.6, -14.2], "r²SCAN+rVV10": [-15.5, -14.0, -13.0], "optB88-vdW": [-17.4, -15.6, -14.3], "RPBE": [-41.5, -35.5, -31.2], "range": [26.0, 21.5, 18.2], "range_without_RPBE": [1.9, 1.6, 1.3]}}}, "in_rev-vdW-DF2": {"apart": {"Al(CH3)2Cl*": "Cl to 1 Sc; Al to a spectator's N", "CH3*": "C to 1 Al and 1 Sc; H to 1 Sc"}, "along_the_path": {"before": {"eV_against_the_top_on_the_structures_mesh": -2.16, "parting_Al1–C6_Å": 1.98, "bonded": "Cl to 1 Sc; Al to a spectator's N"}, "top": {"eV_against_the_top_on_the_structures_mesh": 0.0, "parting_Al1–C6_Å": 2.77, "bonded": "Al to 1 Al and 1 Sc; C to 1 Al; Cl to 1 Sc; Al to a spectator's N"}, "after": {"eV_against_the_top_on_the_structures_mesh": -0.03, "parting_Al1–C6_Å": 3.44, "bonded": "Al to 2 Al and 1 Sc; C to 1 Al; Cl to 1 Sc; Al to a spectator's N"}}, "at_the_top": {"bonds_to_the_slab_Å": {"Al1–Al(s)": [2.69], "Al1–Sc(s)": [3.02], "C6–Al(s)": [2.12], "Cl10–Sc(s)": [2.66]}, "own_bonds_Å": {"Al1–C2": 2.0, "Al1–Cl10": 2.31}, "bader_charge_e": -0.59, "bader_charges_e": {"Al1": 1.71, "C2": -0.66, "C6": -0.62, "Cl10": -0.83}, "work_function_eV": {"the_layer_alone": 3.33, "with_it": 3.2}, "wavenumbers_cm-1": "41 126 137 145 156 186 204 225 266 302 319 362 385 581 598 627 638 697 1180 1221 1364 1406 1411 1439 2840 2917 2992 3021 3027 3076", "to_the_nearest_spectators_Å": ["Al1–N(l) 1.97", "H7–H(l) 1.81", "Cl10–H(l) 2.43"], "structure_Å": "Al1 0.00 0.00 2.17; C2 0.56 0.47 4.03; H3 0.49 1.55 4.21; H4 1.56 0.14 4.33; H5 -0.16 0.00 4.72; C6 -2.40 -1.37 2.37; H7 -3.27 -0.77 2.67; H8 -1.61 -1.01 3.07; H9 -2.57 -2.39 2.72; Cl10 -1.59 1.67 2.13; Sc(s) -0.93 1.27 -0.41; Al(s) 0.50 -1.32 -0.11; Al(s) -2.38 -1.29 0.26; N(l) 0.73 -1.82 1.95; H(l) -4.00 0.69 1.91; H(l) -3.43 3.12 2.78"}}, "notes": ["In RPBE the reactant lies above the free molecule at this structure, so barriers and rates from that state mean little there."], "doubts": ["Some of these results are doubtful; see the notes after them."], "notes_on_the_results": {"doubts": ["Al(CH3)2Cl*, with the layer, moves an atom of the slab by about 0.78 Å, so it doesn't simply lie on the face as that was cut.", "In rev-vdW-DF2 1 of 7 starts of Al(CH3)2Cl* didn't stay as they were. The lowest of those became Al(CH3)2* + Cl*, 1.28 eV above the given state, which may be short-lived.", "In rev-vdW-DF2 2 of 5 starts of Al(CH3)2Cl* on the clean face didn't stay as they were. The lowest of those became Al(CH3)2* + Cl*, 0.12 eV below the given state, which may be short-lived.", "On a rigid slab the saddle has no imaginary mode, so its lowest one is left out of the rates."]}, "run_times": ["a search for a fragment's layers with the learned potential PET-MAD (172 atoms): 4,775 s on 16 vCPUs (AMD EPYC).", "anneals by molecular dynamics, and relaxations with a learned potential, and not DFT (109 atoms): 135 s on one shared H100.", "relaxations with a learned potential, and not DFT (109 atoms): 2 s on one shared H100.", "rev-vdW-DF2 relaxation of a slab in our DFT code, 5 runs (109 atoms): 115 to 173 s each on 16 vCPUs (AMD EPYC).", "rev-vdW-DF2 single point on a slab in our DFT code, with a search for lower electronic states, 4 runs (109 to 119 atoms): 30 to 265 s each on 16 vCPUs (AMD EPYC, Intel Xeon).", "a search for a fragment's poses with the learned potential PET-MAD (74 atoms): 777 s on 16 vCPUs (AMD EPYC).", "a search for a step's saddles with the learned potential PET-MAD, 2 runs (74 to 119 atoms): 552 to 2,487 s each on 16 vCPUs (Intel Xeon).", "a search for a fragment's poses among spectators with the learned potential PET-MAD (119 atoms): 1,289 s on 16 vCPUs (AMD EPYC).", "rev-vdW-DF2 search for a saddle and its ends in our DFT code, with the learned potential PET-MAD choosing the steps (119 atoms): 2,128 s on 16 vCPUs (Intel Xeon).", "r²SCAN+rVV10 single point on a slab in our DFT code, with a search for lower electronic states, 2 runs (109 to 119 atoms): 102 to 110 s each on 16 vCPUs (AMD EPYC).", "optB88-vdW single point on a slab in our DFT code, with a search for lower electronic states, 2 runs (109 to 119 atoms): 41 to 55 s each on 16 vCPUs (AMD EPYC, Intel Xeon).", "RPBE single point on a slab in our DFT code, with a search for lower electronic states, 2 runs (109 to 119 atoms): 29 to 30 s each on 16 vCPUs (AMD EPYC).", "rev-vdW-DF2 force constants of an adsorbate by finite differences in our DFT code, 2 runs (119 atoms): 348 to 410 s each on 16 vCPUs (AMD EPYC)."]}